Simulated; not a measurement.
{"formula": "Ag9Zn2Ga", "space_group": "P4/mmm", "property": "Bader charges", "method": {"name": "r²SCAN, with Bader's analysis of the density", "program": "our DFT code", "known_error": "In our tests on over 100 crystals, our DFT code's and VASP's mean charges of an element differed by 0.01 e in the median, and by about 0.3 e at most, in perchlorates, where our DFT code's match a calculation with all the electrons."}, "notes": ["A Bader charge is not an oxidation state: in a salt it's usually smaller, and in an alloy it also counts how the atoms share the space.", "Our own script averages the atoms' charges, and gives any maximum of the density on a bond between two like atoms of a non-metal or metalloid to those atoms.", "Electrons between the atoms, as in an electride, count as an atom's unless the density has a maximum there."], "structure": {"cell": {"a": 4.051, "c": 12.15}, "sites": [["Ag", "1a", 0, 0, 0], ["Ag", "2e", 0, 0.5, 0.5], ["Ag", "2g", 0, 0, 0.3345], ["Ag", "4i", 0, 0.5, 0.169], ["Zn", "2h", 0.5, 0.5, 0.3348], ["Ga", "1c", 0.5, 0.5, 0]], "relaxed_in": "r²SCAN", "starting_structure": "a calculated one from the Alexandria database"}, "values": {"mean_charges_e": {"Ag": -0.1, "Zn": 0.33, "Ga": 0.26}, "mean_basin_volumes_Å3": {"Ag": 17.4, "Zn": 13.8, "Ga": 15.5}}, "ground_state": {"method": "r²SCAN", "program": "our DFT code", "energy_above_hull_meV_per_atom": 26, "magnetic_order": "none"}, "run_times": {"this_property": ["Our DFT code, r²SCAN single point with Bader charges (12 atoms, 432 k-points): 32 s on 4 vCPUs (AMD EPYC)."]}}